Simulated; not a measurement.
{"formula": "TiMnRh6", "space_group": "P4/mmm", "property": "electric field gradients and quadrupole couplings", "method": {"name": "r²SCAN", "program": "dft", "known_error": "In our tests on 74 crystals, none a known magnet or with a U, 83 quadrupole couplings lay typically 10% from the measured ones, but small ones can be far off, and in four salts with nearly degenerate d orbitals Fe's Mössbauer splittings were mostly 1.6 to 3 times too large."}, "notes": ["The gradients are for atoms at rest. Vzz is the tensor's principal value of largest size. A coupling is the size of eQVzz/h, for the isotope's tabulated quadrupole moment Q (Stone, IAEA, INDC(NDS)-0833, 2021). A site's number counts its element's sites in the structure's order.", "The gradients are those of the magnetic state, whose order, uneven filling of the orbitals or slight distortion can give a site a gradient or an asymmetry that the structure's symmetry forbids. Where it makes a site's atoms differ, the largest is given. An NQR line leaves out the hyperfine field of that order, which would split it.", "The remaining notes are on the crystal's structure and ground state.", "r²SCAN can give a metal moments that are too large, or that the real one lacks, and can choose the wrong order."], "caution": "Some of these results are doubtful; see the notes after them.", "values": {"sites": {"Ti": {"Vzz_1e21_V_per_m2": -0.42, "asymmetry": 0.0, "isotope": "49Ti", "quadrupole_coupling_size_MHz": 2.49, "highest_NQR_line_MHz": 0.533}, "Mn": {"Vzz_1e21_V_per_m2": 0.55, "asymmetry": 0.0, "Vzz_axis": "along c", "isotope": "55Mn", "quadrupole_coupling_size_MHz": 4.43, "highest_NQR_line_MHz": 1.33}, "Rh1": {"Vzz_1e21_V_per_m2": 4.07, "asymmetry": 0.25}, "Rh2": {"Vzz_1e21_V_per_m2": -2.2, "asymmetry": 0.65}}}, "structure": {"cell": {"a": 5.392, "c": 3.816}, "sites": [["Ti", "1a", 0, 0, 0], ["Mn", "1c", 0.5, 0.5, 0], ["Rh", "2f", 0, 0.5, 0], ["Rh", "4k", 0.2502, 0.2502, 0.5]], "relaxed_in": "r²SCAN", "starting_structure": "a calculated one from the Alexandria database"}, "ground_state": {"method": "r²SCAN", "program": "dft", "energy_above_hull_meV_per_atom": 4, "magnetic_order": "antiferromagnetic"}, "notes_on_the_results": {"notes": ["At Mn, a coarser mesh of k-points changes the gradient by 6%.", "By Löwdin's projections, Mn's d orbitals hold 5.50 electrons, and dxy + dx²−y² − (dxz + dyz)/2 − dz² is +0.01, with z along the axis of Vzz. These counts move charge from anions to cations, so they compare only between sites with like neighbours, and to about 0.03 electron. A positive imbalance makes Vzz more positive, but uneven p orbitals, which aren't counted, often outweigh it.", "At Ti, Rh1 and Rh2, a coarser mesh of k-points may change the gradient by up to a quarter, or by 0.04 × 10²¹ V/m² where it is small."]}, "run_times": {"this_property": ["r²SCAN single point with electric field gradients, 2 runs (16 atoms, spin-polarised): 28 s (400 k-points) and 51 s (792 k-points) on 16 vCPUs (AMD EPYC).", "r²SCAN single point (16 atoms, 400 k-points, spin-polarised): 36 s on 16 vCPUs (AMD EPYC).", "Together these used 31 vCPU-minutes."]}}